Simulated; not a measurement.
{"formula": "MnTa4C2S4", "space_group": "P2/m", "property": "orbital make-up of the electronic states", "method": {"name": "r²SCAN, with Löwdin's projections of the states", "program": "our DFT code", "known_error": "In our tests on 61 crystals, our DFT code and VASP agreed within 0.05 eV on a centre and 1 point on a share nine times in ten, but another choice of orbitals often changes a share by 10 to 60% of itself, and typically moves a centre by 0.1 eV, or by 0.3 for an early metal's d and 0.7 for a metal's p."}, "notes": ["Our DFT code projects the states on free atoms' orbitals, made orthogonal by Löwdin's method, and our own script averages over energy, so counts and shares are approximate.", "A shell's centre is the mean energy of the middle 80% of its filled states, over all its element's atoms, and its marks are the means around their 10% and 90% points. Its count includes its share of the bonds, so a formally empty shell has one too.", "Energies are from the Fermi level, and states are counted down to −12 eV, or −17 for Ta 5d, C 2p and S 3p. A shell may have gaps between its marks, so its centre is a mean and needn't be a level. Weight in a distant band can pull a mark far out, and the centre too.", "Densities of states are of both spins, and are converged to about 5%, except beside narrow peaks and in dips. Those at the Fermi level are averaged over about 0.1 eV, so beside a steep edge they take in its tail.", "The rest of the states lies in shells that aren't named, such as most elements' outer s, or in no orbital, as between the atoms. Most metals' empty p shells aren't projected on, so their neighbours' counts and shares take in part of that weight.", "These states are calculated without spin–orbit coupling, which would split Ta 5d.", "The remaining notes are on the crystal's structure and ground state.", "r²SCAN can give a metal moments that are too large, or that the real one lacks, and can choose the wrong order."], "structure": {"cell": {"a": 5.766, "b": 3.34, "c": 8.961, "beta": 101.84}, "sites": [["Mn", "1a", 0, 0, 0], ["Ta", "2m", 0.1201, 0, 0.3739], ["Ta", "2n", 0.3678, 0.5, 0.6267], ["C", "1f", 0, 0.5, 0.5], ["C", "1g", 0.5, 0, 0.5], ["S", "2m", 0.2714, 0, 0.8158], ["S", "2n", 0.2342, 0.5, 0.1833]], "relaxed_in": "r²SCAN", "starting_structure": "a calculated one, made by putting other elements into a structure from the Materials Project or the Crystallography Open Database and relaxing it with the learned potential PET-OMat"}, "values": {"filled_shells": {"Mn 3d": {"electrons_per_atom": 5.4, "centre_eV": -4.03, "lower_mark_eV": -6.0, "upper_mark_eV": -2.0}, "Ta 5d": {"electrons_per_atom": 3.8, "centre_eV": null, "lower_mark_eV": null, "upper_mark_eV": -1.0}, "C 2p": {"electrons_per_atom": 3.4, "centre_eV": -5.31, "lower_mark_eV": -7.4, "upper_mark_eV": -3.1}, "S 3p": {"electrons_per_atom": 4.7, "centre_eV": -4.76, "lower_mark_eV": -7.0, "upper_mark_eV": -2.3}}, "states_at_the_fermi_level_per_eV_per_atom": 0.26, "mean_states_per_eV_per_atom_in_ranges_from_the_fermi_level": {"−1.5 to 0 eV": 0.23, "−0.3 to 0 eV": 0.21, "0 to 0.3 eV": 0.27, "0 to 1.5 eV": 0.41}, "shares_at_the_fermi_level_percent": {"Ta 5d": 68, "S 3p": 15, "Mn 3d": 7, "C 2p": 4, "the rest": 5}, "states_at_the_fermi_level_per_eV_per_atom_of_its_element": {"Mn 3d": 0.21, "Ta 5d": 0.48, "C 2p": 0.055, "S 3p": 0.11}}, "ground_state": {"method": "r²SCAN", "program": "our DFT code", "energy_above_hull_meV_per_atom": 23, "magnetic_order": "antiferromagnetic"}, "notes_on_the_results": {"notes": ["Part of Ta 5d lies far down, among the s bands, which pull its lower mark down to −10.6 eV, and can pull its centre too, which comes out at −4.57 eV, so neither is given as a value.", "Within 1.5 eV of the Fermi level the density of states, per eV and atom and averaged over about 0.1 eV, is highest (0.63) at +1.20 eV. Within 1.5 eV of the Fermi level it is lowest (0.17) at −1.00 eV."]}, "run_times": {"this_property": ["Our DFT code, r²SCAN single point with density of states (22 atoms, 168 k-points, 960-point k-mesh for the density of states, spin-polarised): 1.7 min on 16 vCPUs (AMD EPYC)."]}}